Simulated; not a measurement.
{"formula": "Ni2Pd5Al", "space_group": "Pbam", "property": "orbital make-up of the electronic states", "method": {"name": "r²SCAN, with Löwdin's projections of the states", "program": "our DFT code", "known_error": "In our tests on 61 crystals, our DFT code and VASP agreed within 0.05 eV on a centre and 1 point on a share nine times in ten, but another choice of orbitals often changes a share by 10 to 60% of itself, and typically moves a centre by 0.1 eV, or by 0.3 for an early metal's d and 0.7 for a metal's p."}, "notes": ["Our DFT code projects the states on free atoms' orbitals, made orthogonal by Löwdin's method, and our own script averages over energy, so counts and shares are approximate.", "A shell's centre is the mean energy of the middle 80% of its filled states, over all its element's atoms, and its marks are the means around their 10% and 90% points. Its count includes its share of the bonds, so a formally empty shell has one too.", "Energies are from the Fermi level, and states are counted down to −12 eV, or −17 for Al 3p. A shell may have gaps between its marks, so its centre is a mean and needn't be a level. Weight in a distant band can pull a mark far out, and the centre too.", "Densities of states are of both spins, and are converged to about 5%, except beside narrow peaks and in dips. Those at the Fermi level are averaged over about 0.1 eV, so beside a steep edge they take in its tail.", "The rest of the states lies in shells that aren't named, such as most elements' outer s, or in no orbital, as between the atoms. Most metals' empty p shells aren't projected on, so their neighbours' counts and shares take in part of that weight.", "The remaining notes are on the crystal's structure and ground state.", "r²SCAN can give a metal moments that are too large, or that the real one lacks, and can choose the wrong order."], "values": {"filled_shells": {"Ni 3d": {"electrons_per_atom": 8.7, "centre_eV": -1.98, "lower_mark_eV": -4.1, "upper_mark_eV": -0.6}, "Pd 4d": {"electrons_per_atom": 9.4, "centre_eV": -3.05, "lower_mark_eV": -5.0, "upper_mark_eV": -1.0}, "Al 3p": {"electrons_per_atom": 2.1, "centre_eV": -4.05, "lower_mark_eV": -6.0, "upper_mark_eV": -1.0}}, "states_at_the_fermi_level_per_eV_per_atom": 0.56, "mean_states_per_eV_per_atom_in_ranges_from_the_fermi_level": {"−1.5 to 0 eV": 1.4, "−0.3 to 0 eV": 0.6, "0 to 0.3 eV": 0.52, "0 to 1.5 eV": 0.45}, "shares_at_the_fermi_level_percent": {"Ni 3d": 51, "Pd 4d": 31, "Al 3p": 5, "the rest": 13}, "states_at_the_fermi_level_per_eV_per_atom_of_its_element": {"Ni 3d": 1.13, "Pd 4d": 0.28, "Al 3p": 0.21}}, "structure": {"cell": {"a": 5.299, "b": 10.405, "c": 3.998}, "sites": [["Ni", "4g", 0.1901, 0.1342, 0], ["Pd", "2b", 0, 0, 0.5], ["Pd", "4g", 0.1911, 0.3895, 0], ["Pd", "4h", 0.0793, 0.7388, 0.5], ["Al", "2d", 0, 0.5, 0.5]], "relaxed_in": "r²SCAN", "starting_structure": "a calculated one from the Alexandria database"}, "ground_state": {"method": "r²SCAN", "program": "our DFT code", "energy_above_hull_meV_per_atom": 44, "magnetic_order": "antiferromagnetic"}, "notes_on_the_results": {"notes": ["Within 1.5 eV of the Fermi level the density of states, per eV and atom and averaged over about 0.1 eV, is highest (2.07) at −1.20 eV. Within 1.5 eV of the Fermi level it is lowest (0.29) at +1.10 eV."]}, "run_times": {"this_property": ["Our DFT code, r²SCAN single point with density of states (32 atoms, 140 k-points, 819-point k-mesh for the density of states, spin-polarised): 13 min on 16 vCPUs (Intel Xeon)."]}}